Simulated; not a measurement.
{"formula": "CaZn2P2", "space_group": "P-3m1", "property": "relaxed structure and ground state", "method": {"name": "r²SCAN-L", "program": "VASP 6.6.1", "in_general": "The crystal is relaxed with density functional theory in VASP, a plane-wave PAW code, using r²SCAN-L, a meta-GGA functional that takes the density's Laplacian in place of the orbitals' kinetic energy, with spin. DFT starts from a learned potential's guess (PET-MAD or PET-OMat) where that lies near the starting structure, and from the starting structure too where the guess goes far. A few collinear magnetic orders are tried wherever a moment survives, and the relaxation keeps the starting symmetry unless such an order lowers it. All this is at 0 K, for perfectly ordered crystals, without zero-point energy, spin–orbit coupling, a Hubbard U or long-range dispersion forces. VASP gives the energies, forces and stresses, and our own optimiser moves the atoms and the cell, with the stress corrected for the finite cutoff. With moments it converges badly in VASP at these settings. In our tests on 16 small magnets a tenth of its runs failed, and only four crystals had a result after four or more hours on 16 CPUs. Four elements that it doesn't take here converged in it to energies that seem too low by over 0.1 eV per atom, and a compound could do the same.", "caveats": ["In our tests this functional took one or more elements, which it isn't run on, to energies that seem too low by over 0.1 eV per atom. A compound could do the same."]}, "structure": {"cell": {"a": 4.012, "c": 6.789}, "sites": [["Ca", "1a", 0, 0, 0], ["Zn", "2d", "1/3", "2/3", 0.3659], ["P", "2d", "1/3", "2/3", 0.7383]], "relaxed_in": "r²SCAN-L", "starting_structure": "a measured one from the Crystallography Open Database", "before_relaxation": {"space_group": "P-3m1", "cell": {"a": 4.038, "c": 6.836}, "sites": [["Ca", "1a", 0, 0, 0], ["Zn", "2d", "1/3", "2/3", 0.3682], ["P", "2d", "1/3", "2/3", 0.7394]]}}, "values": {"volume_Å3_per_atom": 18.93, "density_g_per_cm3": 4.08, "formation_energy_eV_per_atom": -0.8, "band_gap_eV": 1.09, "least_direct_gap_eV": 1.28, "magnetic_order": "none"}, "measured": ["Measured at an unlisted temperature: a = 4.038 Å and c = 6.836 Å (Zeitschrift für Naturforschung B 32, 753, 1977; COD 7221217). The relaxed volume is 2.0% smaller. In the measured cell, the relaxed fractional coordinates put every atom within 0.02 Å of its measured place."], "notes_on_the_results": {"notes": ["Relaxed CaZn₂P₂: space group P-3m1, 5 atoms in the primitive cell, 18.93 Å³ per atom, 4.08 g/cm³", "Neighbours: Ca has 6 P at 2.92 Å [CaP₆ octahedron, angles 87 to 93°]. Zn has 4 P (3 at 2.42 and 1 at 2.53 Å) and 3 Zn at 2.95 Å [ZnP₄ tetrahedron]. P has 4 Zn (3 at 2.42 and 1 at 2.53 Å) and 3 Ca at 2.92 Å. The shortest Ca–Zn distance is 3.40 Å.", "Formation energy: −0.800 eV per atom, from fcc Ca (space group Fm-3m), hcp Zn (space group P6_3/mmc) and black P (space group Cmce; measured enthalpies usually start from red P or else from white P, which lies higher).", "Magnetism: no moments survive from a start with parallel spins.", "Band gap (r²SCAN-L): 1.09 eV, indirect, from Γ to M. The least direct gap is 1.28 eV, at Γ."]}, "run_times": {"this_calculation": ["VASP, r²SCAN-L single point, 2 runs (5 atoms): 2.6 min (75 k-points, spin-polarised, light settings) and 3.1 min (243 k-points) on 4 vCPUs (AMD EPYC).", "The learned potential PET-OMat, finite-difference Hessian to precondition DFT's relaxation, 2 runs (5 atoms): 10 s each on 4 vCPUs.", "VASP, r²SCAN-L relaxation (5 atoms, 75 k-points, 3 steps): 4.2 min on 4 vCPUs (AMD EPYC).", "VASP, r²SCAN-L relaxation (5 atoms, 243 k-points, 3 steps): 3.0 min on 16 vCPUs (AMD EPYC).", "VASP, r²SCAN-L single point with band energies (5 atoms, 144 k-points, bands at 95 k-points): 3.8 min on 4 vCPUs (AMD EPYC).", "Together these used 1.7 vCPU-hours."]}}